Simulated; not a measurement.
{"formula": "Sr5Pb3F", "space_group": "I4/mcm", "property": "magnetic moments under pressure", "method": {"name": "r²SCAN, from cells of slightly less and more volume with the shape and atoms relaxed, at 0 K", "program": "dft", "known_error": "In our tests of r²SCAN on three strongly magnetic metals, the net moment's fall with pressure was within 12% of the measured one in two of them, but three times too small in YFe₂, and in 29 crystals whose d ln m/d ln V was 1 or more, another meta-GGA found no magnetic order in half, and typically differed by a factor of two in the rest."}, "notes": ["The values leave out spin–orbit coupling."], "caution": "The crystal's structure or ground state is in some doubt; see the notes after the results.", "structure": {"cell": {"a": 8.686, "c": 16.122}, "sites": [["Sr", "4c", 0, 0, 0], ["Sr", "16l", 0.1594, 0.6594, 0.1524], ["Pb", "4a", 0, 0, 0.25], ["Pb", "8h", 0.374, 0.874, 0], ["F", "4b", 0, 0.5, 0.25]], "relaxed_in": "r²SCAN", "starting_structure": "a calculated one from the Materials Project"}, "values": {"log_moment_slope_with_log_volume": null, "hydrostatic_bulk_modulus_GPa": 31.7}, "ground_state": {"method": "r²SCAN", "program": "dft", "energy_above_hull_meV_per_atom": 0, "magnetic_order": "ferromagnetic", "kind_of_order_is_decided_in_this_method": false}, "notes_on_the_results": {"notes": ["With 2% less and more volume (steps of 0.02 in ln V), and the shape and atoms relaxed, in the same magnetic order, the pressure changes by +0.66 and −0.61 GPa, which is a bulk modulus of 31.7 GPa. Each 1% of volume changes a by 0.30% and c by 0.40%.", "The remaining notes are on the crystal's structure and ground state.", "The magnetic order is undecided, since a rougher run with opposed spins, which are slight within the atomic spheres, ended near or below parallel spins and wasn't followed up. DFT often gives a metal weak moments that the real one lacks, so this one's may not be real.", "Spin–orbit coupling takes the ground state's density of states at the Fermi level from 0.45 to 0.60 per eV per atom. So large a change may come from a sharp peak, and is then unreliable. The coupling's change in the states at the Fermi level is only rough, above all near a band's edge, since its tetrahedra aren't corrected for the bands' curvature.", "A first run with spin–orbit coupling lost most or all of the spin moments, or their order. So the values with the coupling are from a repeat by direct minimisation, which ended with a slightly lower free energy. The two states lie too close for this k-mesh and smearing to rank, so the coupling may yet remove the moments. The first runs, with the coupling and without it, were on the DFT code, and the repeats on 0.2.0."]}, "run_times": {"this_property": ["r²SCAN relaxation in a fixed cell, 7 runs (18 atoms, 147 k-points, spin-polarised): from 24 s (1 step) to 47 s (3 steps) on 16 vCPUs (AMD EPYC), summing to 3.9 min."]}}